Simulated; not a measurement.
{"formula": "TlAc(SeO4)2", "space_group": "C2/m", "property": "relaxed structure and formation energy", "method": {"name": "r²SCAN", "program": "our DFT code", "known_error": "On oxides and halides in our tests, it missed measured formation enthalpies by 0.07 eV per atom and volumes by 1% on average."}, "notes": ["The values with spin–orbit coupling rest on a further run, with no atom moved. All the others leave it out. In our tests on six compounds, our DFT code and VASP differed by 0.01 eV per atom on average in the coupling's effect on the formation energy.", "The hull is built from a list of measured and predicted phases of these elements, in the same method. Most of those were relaxed by a learned potential and then loosely by DFT, which in a few left the potential's cell as it was.", "Without spin–orbit coupling, which lowers free atoms of Tl, Pb, Bi and Po, the cohesive energy is too high.", "A label such as O1 counts that element's sites, in the structure's order.", "The formation energy is relative to hcp Tl, fcc Ac, trigonal Se and O₂ molecules.", "Our list of phases has no other structure of this formula, so none was compared.", "Actinium has no stable isotope, so this crystal is radioactive.", "The gap in r²SCAN is typically 20 to 30% too narrow, by our tests."], "caution": "Some of these results are doubtful; see the notes after them.", "values": {"formation_energy_eV_per_atom": -1.488, "energy_above_hull_meV_per_atom": 35, "cohesive_energy_eV_per_atom": 4.27, "band_gap_eV": 4.49, "gap_is_direct": false, "least_direct_gap_eV": 4.53, "density_g_per_cm3": 5.42, "volume_Å3_per_atom": 18.31, "magnetic_order": "none", "formation_energy_with_spin_orbit_eV_per_atom": -1.468, "band_gap_with_spin_orbit_eV": 4.44, "least_direct_gap_with_spin_orbit_eV": 4.48, "dimensions_of_bonding": 3, "is_polar": false, "nearest_neighbours_Å": {"Se–O": 1.61, "Ac–O": 2.53, "Tl–O": 2.88}, "neighbours": {"Tl": "10 O (2 at 2.88, 4 at 2.96 and 4 at 3.43 Å)", "Ac": "6 O (2 at 2.53 and 4 at 2.54 Å) [AcO₆ octahedron, angles 75 to 105°]", "Se": "4 O (1 at 1.61, 2 at 1.65 and 1 at 1.67 Å) [SeO₄ tetrahedron, angles 104 to 116°]", "O1": "1 Se at 1.67 Å and 1 Ac at 2.53 Å", "O2": "1 Se at 1.61 Å and 3 Tl (1 at 2.88 and 2 at 3.43 Å)", "O3": "1 Se at 1.65 Å, 1 Ac at 2.54 Å and 1 Tl at 2.96 Å"}, "shortest_distances_of_other_pairs_Å": {"Tl–Se": 3.83}, "lowest_mixture_of_other_formulas": [{"formula": "Ac2(SeO4)3", "space_group": "C2/c", "share_of_atoms": 0.708, "formation_energy_eV_per_atom": -1.775, "structure_is_by_analogy": true}, {"formula": "Tl2SeO4", "space_group": "P2_12_12_1", "share_of_atoms": 0.292, "formation_energy_eV_per_atom": -0.91, "structure_is_from": "the Materials Project"}], "energy_above_that_mixture_meV_per_atom": 35}, "structure": {"cell": {"a": 8.369, "b": 5.805, "c": 9.059, "beta": 93.14}, "sites": [["Tl", "2a", 0, 0, 0], ["Ac", "2c", 0, 0, 0.5], ["Se", "4i", 0.4088, 0, 0.7333], ["O", "4i", 0.296, 0, 0.5748], ["O", "4i", 0.314, 0, 0.8837], ["O", "8j", -0.0206, 0.2664, 0.2775]], "relaxed_in": "r²SCAN", "before_relaxation": {"source": "a calculated one from the Alexandria database", "space_group": "C2/m", "cell": {"a": 9.369, "b": 6.039, "c": 8.917, "beta": 90.7}, "sites": [["Tl", "2a", 0, 0, 0], ["Ac", "2c", 0, 0, 0.5], ["Se", "4i", 0.3667, 0, 0.7334], ["O", "4i", 0.2508, 0, 0.5873], ["O", "4i", 0.291, 0, 0.8985], ["O", "8j", 0.0305, 0.2732, 0.2888]]}}, "notes_on_the_results": {"notes": ["DFT reaches this structure both by itself and after a learned potential has taken the relaxation's first steps. No distortion of lower symmetry was looked for, except any that an order of spins or orbitals brings, so the crystal may be unstable against one.", "The crystal's relaxation moved far from the starting structure.", "Through its 10 O, Tl shares edges with 6 Tl, 2 Ac and 4 Se, and corners with 2 Se. Through its 6 O, Ac shares edges with 2 Tl, and corners with 6 Se. Through its 4 O, Se shares edges with 2 Tl, and corners with 1 Tl and 3 Ac.", "No moments survive from a start with parallel spins.", "The band gap is indirect, from the zone-boundary point k = (0.5, 0.5, −0.5) to the zone-boundary point k = (0, 0, 0.5). The least direct gap lies at the zone-boundary point k = (0, 0, 0.5). Here k is in the reciprocal axes of the conventional cell."]}, "run_times": {"relaxation_and_ground_state": ["The learned potential PET-MAD, first guess at the structure, which DFT may not use (12 atoms): 16 s on 4 vCPUs (AMD EPYC).", "Our DFT code, r²SCAN single point, 3 runs (12 atoms): from 13 s (30 k-points) to 70 s (48 k-points, spin-polarised) on 4 vCPUs (Intel Xeon), summing to 2.2 min.", "Our DFT code, r²SCAN relaxation, 3 runs (12 atoms): from 33 s (30 k-points, 4 steps) to 4.0 min (48 k-points, 14 steps) on 4 vCPUs (Intel Xeon), summing to 6.6 min.", "Our DFT code, r²SCAN relaxation (12 atoms, 192 k-points, 2 steps): 14 s on 16 vCPUs (AMD EPYC).", "Our DFT code, r²SCAN single point with band energies (12 atoms, 48 k-points, bands at 79 k-points): 6 s on 16 vCPUs (AMD EPYC).", "Our DFT code, r²SCAN single point with band energies (12 atoms, 48 k-points, bands at 13 k-points): 17 s on 4 vCPUs (Intel Xeon).", "Our DFT code, r²SCAN+SOC single point with band energies (12 atoms, 30 k-points, bands at 11 k-points): 33 s on 16 vCPUs (Intel Xeon).", "Together these used 51 vCPU-minutes."]}}